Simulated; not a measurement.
{"formula": "Pb4Ga4GeS12", "space_group": "P-42_1c", "property": "a calculation that gave no result", "of": "a U for most anions' p and metals' d shells, and the gap", "method": {"name": "ACBN0, starting from the crystal as relaxed in r²SCAN", "program": "Octopus 16.4", "in_general": "ACBN0 gives most anions' p shells and most metals' filled or filling d shells a U, from their Hartree–Fock energy, self-consistently in PBEsol without spin–orbit coupling. Its orbitals aren't orthogonalised, which can change gaps by 1 eV. A magnet starts from its ground state's order, and its orbitals' states aren't searched. On 67 crystals, four magnetic, our tests missed measured gaps by 0.5 eV on average, and by up to 2.4. Our own scripts read the gaps from them."}, "notes": ["Its times may leave out other runs that it had begun."], "structure": {"cell": {"a": 12.782, "c": 6.21}, "sites": [["Pb", "8e", 0.0079, 0.3166, 0.4057], ["Ga", "8e", 0.148, 0.764, 0.957], ["Ge", "2a", 0, 0, 0], ["S", "8e", 0.019, 0.6406, 0.9652], ["S", "8e", 0.0923, 0.0966, 0.2294], ["S", "8e", 0.1898, 0.7943, 0.3092]], "relaxed_in": "r²SCAN", "starting_structure": "a measured one from the Crystallography Open Database"}, "notes_on_the_results": {"notes": ["The calculation was stopped at our limit on time or memory, which doesn't show that ACBN0 fails here."]}, "run_times": {"this_calculation": ["Octopus, PBEsol ACBN0 self-consistent DFT+U ground state, unfinished (42 atoms, 16 k-points, 38×76×76 real-space grid): 29 min on 60 vCPUs (Intel Xeon)."]}}